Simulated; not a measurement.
{"formula": "Y4Ni3RuSi4", "space_group": "P-4m2", "property": "magnetic moments under pressure", "method": {"name": "r²SCAN, from cells of slightly less and more volume with the shape and atoms relaxed, at 0 K", "program": "dft", "known_error": "In our tests of r²SCAN on three strongly magnetic metals, the net moment's fall with pressure was within 12% of the measured one in two of them, but three times too small in YFe₂, and in 29 crystals whose d ln m/d ln V was 1 or more, another meta-GGA found no magnetic order in half, and typically differed by a factor of two in the rest."}, "caution": "The crystal's structure or ground state is in some doubt; see the notes after the results.", "structure": {"cell": {"a": 4.008, "c": 13.39}, "sites": [["Y", "2g", 0, 0.5, 0.1559], ["Y", "2g", 0, 0.5, 0.6673], ["Ni", "1a", 0, 0, 0], ["Ni", "1b", 0.5, 0.5, 0], ["Ni", "1c", 0.5, 0.5, 0.5], ["Ru", "1d", 0, 0, 0.5], ["Si", "2g", 0, 0.5, 0.401], ["Si", "2g", 0, 0.5, 0.9083]], "relaxed_in": "r²SCAN", "starting_structure": "a calculated one, made by putting other elements into a structure from the Materials Project or the Crystallography Open Database and relaxing it with the learned potential PET-OMat"}, "values": {"log_moment_slope_with_log_volume": 1.14, "hydrostatic_bulk_modulus_GPa": 98.6}, "ground_state": {"method": "r²SCAN", "program": "dft", "energy_above_hull_meV_per_atom": 33, "magnetic_order": "ferromagnetic", "kind_of_order_is_decided_in_this_method": false}, "notes_on_the_results": {"notes": ["With 2% less and more volume (steps of 0.02 in ln V), and the shape and atoms relaxed, in the same magnetic order, the pressure changes by +2.10 and −1.84 GPa, which is a bulk modulus of 98.6 GPa. Each 1% of volume changes a by 0.21% and c by 0.58%.", "The integral of the spin density's size, which is 0.12 μB per atom, changes by −2.42% when squeezed and by +2.15% when stretched, so d ln m/d ln V is 1.14. The net moment changes by −0.033 and +0.028 μB per formula unit.", "The remaining notes are on the crystal's structure and ground state.", "The magnetic order is undecided, since a rougher run with opposed spins, which are slight within the atomic spheres, ended near or below parallel spins and wasn't followed up. DFT often gives a metal weak moments that the real one lacks, so this one's may not be real."]}, "run_times": {"this_property": ["r²SCAN relaxation in a fixed cell, 7 runs (12 atoms, 432 k-points, spin-polarised): from 41 s to 2.3 min (both of those: 4 steps) on 16 vCPUs, summing to 10 min."]}}